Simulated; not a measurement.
{"formula": "La2AgAu3Ge4", "space_group": "P-4m2", "property": "electric field gradients and quadrupole couplings", "method": {"name": "r²SCAN", "program": "dft", "known_error": "These runs use's own PAW data, which differ from the ground state's."}, "notes": ["The gradients are for atoms at rest. Vzz is the tensor's principal value of largest size. A coupling is the size of eQVzz/h, for the isotope's tabulated quadrupole moment Q (Stone, IAEA, INDC(NDS)-0833, 2021). A site's number counts its element's sites in the structure's order.", "Spin–orbit coupling is left out, which can move the gradients at and beside Au. In our tests it moved some heavy elements' by next to nothing, and Bi's in Bi₂Se₃ by over half."], "caution": "Some of these results are doubtful; see the notes after them.", "structure": {"cell": {"a": 4.479, "c": 10.512}, "sites": [["La", "2g", 0, 0.5, 0.2511], ["Ag", "1a", 0, 0, 0], ["Au", "1b", 0.5, 0.5, 0], ["Au", "2g", 0, 0.5, 0.6266], ["Ge", "1c", 0.5, 0.5, 0.5], ["Ge", "1d", 0, 0, 0.5], ["Ge", "2g", 0, 0.5, 0.8658]], "relaxed_in": "r²SCAN", "starting_structure": "a calculated one from the Alexandria database"}, "values": {"sites": {"La": {"Vzz_1e21_V_per_m2": 3.9, "asymmetry": 0.04, "isotope": "139La", "quadrupole_coupling_size_MHz": 19.4, "highest_NQR_line_MHz": 4.16}, "Ag": {"Vzz_1e21_V_per_m2": -3.88, "asymmetry": 0.0}, "Au1": {"Vzz_1e21_V_per_m2": -9.27, "asymmetry": 0.0, "Vzz_axis": "along c", "isotope": "197Au", "quadrupole_coupling_size_MHz": 123, "highest_NQR_line_MHz": 61.3}, "Au2": {"Vzz_1e21_V_per_m2": -4.59, "asymmetry": 0.01, "Vzz_axis": "along c (towards a neighbouring Ge)", "isotope": "197Au", "quadrupole_coupling_size_MHz": 60.7, "highest_NQR_line_MHz": 30.4}, "Ge1": {"Vzz_1e21_V_per_m2": -7.94, "asymmetry": 0.0, "isotope": "73Ge", "quadrupole_coupling_size_MHz": 37.6, "highest_NQR_line_MHz": 6.27}, "Ge2": {"Vzz_1e21_V_per_m2": -7.96, "asymmetry": 0.0, "isotope": "73Ge", "quadrupole_coupling_size_MHz": 37.7, "highest_NQR_line_MHz": 6.29}, "Ge3": {"Vzz_1e21_V_per_m2": -2.76, "asymmetry": 0.33, "isotope": "73Ge", "quadrupole_coupling_size_MHz": 13.1, "highest_NQR_line_MHz": 2.16}}}, "ground_state": {"method": "r²SCAN", "program": "dft", "energy_above_hull_meV_per_atom": 10, "magnetic_order": "none"}, "notes_on_the_results": {"notes": ["By Löwdin's projections in the DFT code, Au1's d orbitals hold 9.59 electrons, and dxy + dx²−y² − (dxz + dyz)/2 − dz² is +0.03, with z along the axis of Vzz; Au2's d orbitals hold 9.50 electrons, and dxy + dx²−y² − (dxz + dyz)/2 − dz² is +0.01, with z along the axis of Vzz. These counts move charge from anions to cations, so they compare only between sites with like neighbours, and to about 0.03 electron. A positive imbalance makes Vzz more positive, but uneven p orbitals, which aren't counted, often outweigh it.", "The gradient at Au1 and Au2 is less sure than the known error says. Those of linear gold(I) were 11 to 38% too small, and those of square-planar gold(III) up to 1.9 mm/s off, most of all where the measured one is near zero.", "At La, Ag, Ge1, Ge2 and Ge3, a coarser mesh of k-points may change the gradient by up to a quarter, or by 0.04 × 10²¹ V/m² where it is small."]}, "run_times": {"this_property": ["r²SCAN single point with electric field gradients (10 atoms, 1,960 k-points): 4.4 min on 4 vCPUs (Intel Xeon).", "r²SCAN single point with electric field gradients on a coarser k-mesh as a check (10 atoms, 864 k-points): 70 s on 4 vCPUs (Intel Xeon).", "r²SCAN single point (10 atoms, 432 k-points): 53 s on 4 vCPUs (AMD EPYC).", "Together these used 26 vCPU-minutes."]}}